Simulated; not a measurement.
{"formula": "Hf2Co3Sn2", "space_group": "R3m", "property": "relaxed structure and formation energy", "method": {"name": "r²SCAN", "program": "dft", "known_error": "On magnetic metals in our tests, it missed measured formation enthalpies by 0.08 eV per atom and volumes by 2% on average. Its competing phases and elements may have used any of our builds. Put on one zero, their energies agreed within 0.13 meV per atom in nine of ten, but about one magnetic run in fifty ended in another state."}, "notes": ["A learned potential took the relaxation's first steps, and DFT finished it. No distortion of lower symmetry was looked for, except any that an order of spins or orbitals brings, so the crystal may be unstable against one.", "The values with spin–orbit coupling rest on a further run, with no atom moved and the spins started along c. All the others leave it out.", "The hull is built from a list of measured and predicted phases of these elements, in the same method. Most of those were relaxed by a learned potential and then loosely by DFT, which in a few left the potential's cell as it was.", "In our tests the cohesive energies of 22 transition metals missed by 0.4 eV per atom on average, and a compound carries its elements' errors in proportion.", "The states at the Fermi level are averaged over about 0.1 eV.", "A label such as Hf1 counts that element's sites, in the structure's order.", "The formation energy is relative to hcp Hf, ferromagnetic fcc Co (lower in r²SCAN than its usual form) and grey Sn.", "Our list of phases has no other structure of this formula, so none was compared.", "r²SCAN puts the magnetic metals Cr, Fe and Co too low in energy beside many of their compounds, so one that has been made can seem unstable, most of all where that element is among its competing phases. In our tests, the formation energies of CoSb, Co₂P, Zr₂Co, HfCo₂, FeGe, FeSi and Cr₃Si lay about 0.1 to 0.2 eV per atom above measured ones, but those of Pt's alloys with Cr or Fe (CrPt₃, FePt, FePt₃ and Fe₃Pt) lay about as far below. r²SCAN puts grey tin, the reference for Sn, about 0.1 eV per atom too far below white tin, the metal (against the real difference in Mehl et al., arXiv:2010.07168). So a metal's formation energy can be about 0.1 eV too high for each Sn atom, as our fit to measured intermetallics also finds, with a wide scatter. That changes its energy above the hull only where elemental Sn is a competing phase.", "r²SCAN can give a metal moments that are too large, or that the real one lacks, and can choose the wrong order."], "caution": "Some of these results are doubtful; see the notes after them.", "values": {"formation_energy_eV_per_atom": -0.378, "energy_above_hull_meV_per_atom": 12, "cohesive_energy_eV_per_atom": 5.15, "band_gap_eV": 0.0, "states_at_fermi_level_per_eV_per_atom": 0.55, "unenhanced_sommerfeld_coefficient_mJ_per_K2_per_mol_of_atoms": 1.29, "density_g_per_cm3": 11.07, "volume_Å3_per_atom": 16.52, "magnetic_order": "antiferromagnetic", "kind_of_order_is_decided_in_this_method": true, "net_moment_μB_per_formula_unit": 0.0, "formation_energy_with_spin_orbit_eV_per_atom": -0.379, "band_gap_with_spin_orbit_eV": 0.0, "states_at_fermi_level_with_spin_orbit_per_eV_per_atom": 0.55, "dimensions_of_bonding": 3, "is_polar": true, "nearest_neighbours_Å": {"Co–Sn": 2.62, "Hf–Co": 2.62}, "neighbours": {"Hf1": "5 Co (1 at 2.63, 3 at 2.70 and 1 at 2.71 Å) and 6 Sn (3 at 3.00 and 3 at 3.07 Å)", "Hf2": "7 Co (3 at 2.62, 1 at 2.68 and 3 at 2.69 Å) and 6 Sn (3 at 3.05 and 3 at 3.16 Å)", "Co1": "4 Hf (3 at 2.62 and 1 at 2.63 Å), 4 Sn (1 at 2.67 and 3 at 2.69 Å) and 3 Co at 3.05 Å", "Co2": "4 Sn (3 at 2.62 and 1 at 2.65 Å), 4 Hf (1 at 2.68 and 3 at 2.70 Å) and 3 Co at 3.03 Å", "Co3": "4 Sn (3 at 2.68 and 1 at 2.71 Å), 4 Hf (3 at 2.69 and 1 at 2.71 Å) and 6 Co (3 at 3.03 and 3 at 3.05 Å)", "Sn1": "7 Co (3 at 2.62, 1 at 2.67 and 3 at 2.68 Å) and 6 Hf (3 at 3.07 and 3 at 3.16 Å)", "Sn2": "5 Co (1 at 2.65, 3 at 2.69 and 1 at 2.71 Å) and 6 Hf (3 at 3.00 and 3 at 3.05 Å)"}, "lowest_mixture_of_other_formulas": [{"formula": "Co2HfSn", "space_group": "Fm-3m", "share_of_atoms": 0.857, "formation_energy_eV_per_atom": -0.39, "structure_is_from": "the Materials Project"}, {"formula": "Hf5Sn4", "space_group": "P6_3/mcm", "share_of_atoms": 0.107, "formation_energy_eV_per_atom": -0.436, "structure_is_from": "the Materials Project"}, {"formula": "HfSn2", "space_group": "P6_222", "share_of_atoms": 0.036, "formation_energy_eV_per_atom": -0.264, "structure_is_from": "the Materials Project"}], "energy_above_that_mixture_meV_per_atom": 12}, "structure": {"cell": {"a": 4.348, "c": 21.194}, "sites": [["Hf", "3a", 0, 0, 0], ["Hf", "3a", 0, 0, 0.4928], ["Co", "3a", 0, 0, 0.124], ["Co", "3a", 0, 0, 0.6194], ["Co", "3a", 0, 0, 0.8723], ["Sn", "3a", 0, 0, 0.25], ["Sn", "3a", 0, 0, 0.7444]], "relaxed_in": "r²SCAN", "before_relaxation": {"source": "a calculated one from the Open Quantum Materials Database", "space_group": "R3m", "cell": {"a": 4.355, "c": 21.255}, "sites": [["Hf", "3a", 0, 0, 0], ["Hf", "3a", 0, 0, 0.493], ["Co", "3a", 0, 0, 0.124], ["Co", "3a", 0, 0, 0.6191], ["Co", "3a", 0, 0, 0.8728], ["Sn", "3a", 0, 0, 0.2497], ["Sn", "3a", 0, 0, 0.7446]]}}, "notes_on_the_results": {"notes": ["The relaxed crystal is itself among the listed phases, one built by analogy with a form of Ti₂Co₃Sn₂.", "In its magnetic order, a distortion strains the crystal by up to 0.4% and shifts atoms by up to 0.02 Å, which is averaged out in the structure that is given."]}, "run_times": {"relaxation_and_ground_state": ["The learned potential PET-OMat, first guess at the structure, which DFT may not use (7 atoms): 11 s on 4 vCPUs (Intel Xeon).", "r²SCAN single point, 3 runs (7 atoms, spin-polarised): from 1.8 min to 5.0 min (both of those: 500 k-points, light settings) on 4 vCPUs (AMD EPYC), summing to 9.5 min.", "r²SCAN single point, 8 runs (14 atoms, spin-polarised, light settings): from 64 s (256 k-points) to 5.5 min (250 k-points) on 16 vCPUs (AMD EPYC), summing to 23 min.", "r²SCAN single point (14 atoms, 256 k-points, spin-polarised, light settings): 3.6 min on 32 vCPUs (AMD EPYC).", "r²SCAN relaxation, 3 runs (spin-polarised, 6 steps): from 31 s (7 atoms, 392 k-points) to 59 s (14 atoms, 168 k-points) on 16 vCPUs (AMD EPYC), summing to 2.1 min.", "r²SCAN single point, 5 runs (7 atoms): from 15 s (500 k-points, light settings) to 77 s (864 k-points, spin-polarised) on 4 vCPUs (AMD EPYC), summing to 3.1 min.", "r²SCAN single point, 5 runs (14 atoms, spin-polarised): from 22 s (256 k-points, light settings) to 70 s (432 k-points) on 16 vCPUs (AMD EPYC), summing to 3.6 min.", "r²SCAN single point with band energies (14 atoms, 432 k-points, bands at 297 k-points, spin-polarised): 3.0 min on 16 vCPUs (AMD EPYC).", "r²SCAN single point with density of states (14 atoms, 80 k-points, 640-point k-mesh for the density of states, spin-polarised): 58 s on 16 vCPUs (AMD EPYC).", "r²SCAN+SOC single point with density of states (14 atoms, 80 k-points, 640-point k-mesh for the density of states): 13 min on 16 vCPUs (AMD EPYC).", "Together these used 15 vCPU-hours."]}}